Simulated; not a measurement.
{"formula": "Ni2TeSe", "space_group": "Cm", "property": "Bader charges", "method": {"name": "r²SCAN, with Bader's analysis of the density", "program": "our DFT code", "known_error": "In our tests on over 100 crystals, our DFT code's and VASP's mean charges of an element differed by 0.01 e in the median, and by about 0.3 e at most, in perchlorates, where our DFT code's match a calculation with all the electrons."}, "notes": ["Sites are numbered by element in the order of the structure's list, and are given only where an element's atoms differ by 0.05 e or more.", "A Bader charge is not an oxidation state: in a salt it's usually smaller, and in an alloy it also counts how the atoms share the space.", "Our own script averages the atoms' charges, and gives any maximum of the density on a bond between two like atoms of a non-metal or metalloid to those atoms.", "Electrons between the atoms, as in an electride, count as an atom's unless the density has a maximum there.", "The values leave out spin–orbit coupling."], "structure": {"cell": {"a": 12.769, "b": 4.002, "c": 6.601, "beta": 106.96}, "sites": [["Ni", "2a", 0, 0, 0], ["Ni", "2a", 0.206, 0, 0.0172], ["Ni", "2a", 0.4639, 0, 0.7662], ["Ni", "2a", 0.714, 0, 0.4716], ["Te", "2a", 0.4064, 0, 0.1003], ["Te", "2a", 0.6597, 0, 0.7965], ["Se", "2a", 0.1481, 0, 0.311], ["Se", "2a", 0.8978, 0, 0.6167]], "relaxed_in": "r²SCAN", "starting_structure": "a calculated one from the Alexandria database"}, "values": {"mean_charges_e": {"Ni": 0.2, "Te": 0.05, "Se": -0.45}, "charges_of_unlike_sites_e": {"Ni1": 0.2, "Ni2": 0.1, "Ni3": 0.19, "Ni4": 0.31, "Te1": 0.02, "Te2": 0.09, "Se1": -0.48, "Se2": -0.42}, "mean_basin_volumes_Å3": {"Ni": 13.4, "Te": 28.8, "Se": 25.0}}, "ground_state": {"method": "r²SCAN", "program": "our DFT code", "energy_above_hull_meV_per_atom": 74, "magnetic_order": "none"}, "run_times": {"this_property": ["Our DFT code, r²SCAN single point with Bader charges (8 atoms, 576 k-points): 23 s on 16 vCPUs (AMD EPYC)."]}}